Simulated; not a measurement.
{"step": "Al(CH3CH(CH2)CH3)I2* → Al(CH3CH(CH2)CH3)I* + I*", "abbreviations": {"CH3CH(CH2)CH3": "isobutyl, C4H9"}, "face": "D0₂₃-ZrAl₃(110)", "about": "Part of a network of reactions for the thermal atomic layer deposition of ZrAl3 on itself. The slab was cut from the crystal at rev-vdW-DF2's lattice (a = 4.007, c = 17.296 Å), and is 8.6 Å thick, with its lowest 57% of atoms held and Al outermost. In rev-vdW-DF2 it had the lowest surface energy of 26 endings of 5 low-index faces that aren't polar, each in its smallest cell, at chemical potentials midway between those of the film's equilibria with its two neighbouring solids. In rev-vdW-DF2's tests of this slab with Cl, CO and an adatom, a finer k-mesh than the energies' moved an energy of adsorption by up to 0.03 eV (1.9%), a wider cell (where the site was the same) by 0.01 eV (0.7%), and more held layers by 0.05 eV (3.6%), where the percentages are of those energies' mean size. The film is taken to be this form of the crystal, though it may grow in another, or be amorphous.", "method": "Plane-wave PAW DFT in our DFT code. rev-vdW-DF2 made the structures and vibrations, from starts that learned potentials proposed, and r²SCAN+rVV10, optB88-vdW and RPBE are single points on those structures. optB88-vdW is close kin to rev-vdW-DF2, so their agreement shows little, and RPBE has no dispersion, so it binds large fragments too weakly. A star marks what is adsorbed. Each fragment is alone in its cell on a clean face, where a film that grows is crowded and rough. Energies are electronic, with no zero-point energy unless they say so. The slab is Al66Zr18, with its lowest 48 atoms held, in a cell of 1.47 nm² by 27.5 Å, with a dipole correction. Its k-mesh is 2×2 shifted for structures and 3×3 shifted for energies, which are extrapolated from a Gaussian smearing of 0.2 eV. Each energy had a search for lower electronic states. rev-vdW-DF2's also tested for a magnet, and the other methods have spin only where it found one. Wavenumbers are with the slab held still, so by the reduced mass the stretch of a bond to one of its atoms is too low, by up to about half where that atom is much the lighter. Reactants and products are each at their lowest found, and apart, from runs that aren't among those timed here. Free molecules and solids were relaxed in rev-vdW-DF2 too, in cells and meshes of their own, and each method has one cutoff for them and the slab. Atoms count as bonded within 1.22 times the sum of their covalent radii plus 0.1 Å, and hollows of different stacking aren't told apart.", "search": "The learned potential PET-MAD began 18 scans and 40 guesses with the bonds half made, and refined the lowest, which it also tried at 24 other places. Another learned potential climbed from 32 copies of the lowest tops. DFT tried 4 of the lowest paths, and a lower one may exist. Moves between sites and conformers are taken to be faster than the step. One calculator jumped between all these structures, which is the likely cause of any warning on its trajectory's energy.", "known_errors": ["Against 15 barriers of small molecules on Ru, Rh, Ir and NiAl, derived from measurements (three are those of functionals that match molecular beams, one of them RPBE), the mean absolute error was 0.41 eV (46% of the mean size) in rev-vdW-DF2, 0.50 (55%) in r²SCAN+rVV10, 0.35 (39%) in optB88-vdW and 0.16 (18%) in RPBE. On average rev-vdW-DF2 put the 7 from the gas 0.56 eV (77%) too low, the 5 splittings on the surface 0.29 eV (31%) too low and the 3 recombinations 0.28 eV (22%) too high. In rev-vdW-DF2, 29 differences between them of over 0.2 eV (0.87 on average) were 58% off, and 86% had the right sign. So rev-vdW-DF2 missed our pass mark (0.2 eV and 25%, with differences under 50% off and 85% right in sign). RPBE met it. Trends between faces are barely tested. No measured case had a halogen, a precursor or a large ligand, or was on Mo or a silicide.", "In all 26 whole reactions that were checked against tabulated enthalpies (of metal halides, carbonyls and RuO₄), all four methods put the way from the gaseous precursor to the film too far uphill, by a mean 1.6 to 1.9 eV a molecule (47% to 57% of the mean size). Their spread doesn't show this error, and how it's shared among the steps is unknown.", "A random 162 steps were searched again on PET-MAD alone, about three times as hard and from another seed. In rev-vdW-DF2 its top was over 0.1 eV lower (about 14% of a typical barrier) in 24, and that much higher in 11. Only 10 of the lower ones were converged saddles that lead to the products, and those were at most 0.5 eV lower.", "As a test of the program alone, VASP made r²SCAN+rVV10 single points on the same structures for 1099 steps of smaller fragments without spin. Its barriers differed from our DFT code's by a mean 0.004 eV (0.6% of their mean size), and by at most 0.03."], "outcome": "In DFT a rough band between a minimum of the reactants and one of the products showed no saddle above both, so the top is the highest minimum on it.", "top_above_the_free_molecule_eV": {"rev-vdW-DF2": -2.29, "r²SCAN+rVV10": -2.35, "optB88-vdW": -2.29, "RPBE": -0.99, "range": "1.36 eV, 69% of their mean size (0.06 eV without RPBE)", "signs": "agree"}, "rates": {"about": "By transition-state theory, at kT/h over the highest in free energy of the top and the two sides, with no tunnelling, diffusion or count of equivalent paths. Where two fragments meet, a constant is per site, and is to be multiplied by both coverages. The adsorbate's atoms vibrate harmonically on a rigid slab, with imaginary modes and those under 50 cm⁻¹ raised to that, which understates the entropy of what is loosely bound.", "°C": [200, 300, 400], "backward": {"rev-vdW-DF2_zero_point_change_to_the_top_eV": 0.01, "rev-vdW-DF2_prefactor_over_the_top_at_300_°C_per_s": "4.9e+12", "log10_rate_constant_per_s": {"rev-vdW-DF2": [9.8, 10.4, 10.8], "r²SCAN+rVV10": [9.6, 10.2, 10.6], "optB88-vdW": [10.1, 10.6, 11.0], "RPBE": [8.1, 8.9, 9.6], "range": [2.0, 1.7, 1.4], "range_without_RPBE": [0.5, 0.4, 0.4]}}}, "in_rev-vdW-DF2": {"apart": {"Al(CH3CH(CH2)CH3)I*": "Al to 4 Al and 1 Zr; I to 1 Al", "I*": "I to 2 Al"}, "along_the_path": {"before": {"eV_against_the_top_on_the_structures_mesh": 0.0, "parting_Al1–I15_Å": 2.94, "bonded": "Al to 4 Al and 1 Zr; I to 1 Al (×2)"}, "top": {"eV_against_the_top_on_the_structures_mesh": 0.0, "parting_Al1–I15_Å": 2.94, "bonded": "Al to 4 Al and 1 Zr; I to 1 Al (×2)"}, "after": {"eV_against_the_top_on_the_structures_mesh": -0.13, "parting_Al1–I15_Å": 4.05, "bonded": "Al to 4 Al and 1 Zr; I to 2 Al; I to 1 Al"}}, "at_the_top": {"bonds_to_the_slab_Å": {"Al1–Zr(s)": [2.9], "Al1–Al(s)": [3.0, 3.04, 3.1, 3.11], "I15–Al(s)": [2.7], "I16–Al(s)": [2.72]}, "own_bonds_Å": {"Al1–C2": 2.0, "C2–C5": 1.53, "C5–C7": 1.53, "C5–C11": 1.53, "Al1–I15": 2.94, "Al1–I16": 2.89}, "bader_charge_e": -1.06, "bader_charges_e": {"Al1": 1.11, "C2": -0.66, "C5": 0.07, "C7": 0.02, "C11": 0.01, "I15": -0.72, "I16": -0.72}, "work_function_eV": {"clean": 4.21, "with_it": 4.45}, "d_band_centre_of_the_bonded_atoms_when_clean_eV": 1.24, "largest_move_of_a_slab_atom_Å": 0.14, "wavenumbers_cm-1": "19 24 31 47 59 69 84 92 98 107 121 163 176 210 241 273 334 374 415 597 629 806 888 930 937 994 1046 1137 1151 1177 1291 1301 1345 1362 1379 1416 1433 1441 1446 2826 2874 2902 2918 2934 2959 2983 2984 2989", "structure_Å": "Al1 0.00 0.00 1.46; C2 -1.26 -0.66 2.87; H3 -2.15 0.00 2.74; H4 -0.84 -0.39 3.85; C5 -1.70 -2.12 2.85; H6 -1.91 -2.42 1.80; C7 -3.01 -2.33 3.63; H8 -2.87 -2.06 4.69; H9 -3.81 -1.70 3.22; H10 -3.34 -3.38 3.59; C11 -0.60 -3.04 3.39; H12 -0.90 -4.10 3.33; H13 -0.38 -2.81 4.44; H14 0.34 -2.93 2.83; I15 2.61 -0.31 2.77; I16 -0.19 2.68 2.52; Zr(s) 0.12 -0.13 -1.43; Al(s) 2.60 -0.62 0.09; Al(s) 0.63 -2.64 -0.05; Al(s) -2.51 0.41 -0.33; Al(s) -0.47 2.51 -0.18"}}, "notes": ["Al(CH3CH(CH2)CH3)I2* has no energy, as it relaxed to Al(CH3CH(CH2)CH3)I* + I*.", "Another path has a saddle in rev-vdW-DF2, at +0.14 eV from this top.", "No barrier was sought between the gas and its adsorbed state."], "run_times": ["a search for a fragment's poses with the learned potential PET-MAD (100 atoms): 796 s on 16 vCPUs (AMD EPYC).", "a search for a step's saddles with the learned potential PET-MAD (100 atoms): 997 s on 16 vCPUs (AMD EPYC).", "rev-vdW-DF2 search for a saddle and its ends in our DFT code, with the learned potential PET-MAD choosing the steps, 2 runs (100 atoms): 136 to 1,757 s each on 16 vCPUs (AMD EPYC, Intel Xeon).", "rev-vdW-DF2 relaxation of a slab in our DFT code (84 atoms): 34 s on 16 vCPUs (Intel Xeon).", "rev-vdW-DF2 single point on a slab in our DFT code, with a search for lower electronic states, 3 runs (84 to 100 atoms): 20 to 370 s each on 16 vCPUs (AMD EPYC, Intel Xeon).", "r²SCAN+rVV10 single point on a slab in our DFT code, with a search for lower electronic states, 2 runs (84 to 100 atoms): 112 to 156 s each on 16 vCPUs (AMD EPYC).", "optB88-vdW single point on a slab in our DFT code, with a search for lower electronic states, 2 runs (84 to 100 atoms): 50 to 71 s each on 16 vCPUs (AMD EPYC).", "RPBE single point on a slab in our DFT code, with a search for lower electronic states, 2 runs (84 to 100 atoms): 30 to 73 s each on 16 vCPUs (AMD EPYC).", "searches for saddles and their ends with a learned potential, and not DFT (100 atoms): 7 s on one shared H100.", "rev-vdW-DF2 force constants of an adsorbate by finite differences in our DFT code, 3 runs (100 atoms): 591 to 1,491 s each on 16 vCPUs (Intel Xeon)."]}